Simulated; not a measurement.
{"formula": "Ba2HfS4", "space_group": "I4/mmm", "property": "vacancy", "of": {"defect": "Hf vacancy", "charge": 0}, "method": {"name": "r²SCAN+rVV10 supercell, relaxed in a fixed cell", "program": "dft", "known_error": "In 25 pure metals the vacancy's energy was 0.3 eV from the measured one on average and up to 1.1 eV off, and five vacancies other than O's in compounds with a gap were 0.2 to 1.1 eV too low; no alloy or metallic compound was checked, and of magnetic compounds only two oxides, whose O vacancies were 0.3 and 0.9 eV too high."}, "notes": ["It is in a supercell of 63 atoms that repeats every 13.1 Å.", "In the compound the chemical potential of Hf is at most its element's, and wherever it is lower, the vacancy costs less by as much.", "Only the neutral defect was calculated, though in a crystal with a gap a charged one may cost less.", "The values leave out spin–orbit coupling.", "The remaining notes are on the crystal's structure and ground state.", "The gap in r²SCAN+rVV10 is typically 20 to 30% too narrow, by our tests."], "caution": "Some of these results are doubtful; see the notes after them.", "structure": {"cell": {"a": 4.924, "c": 15.735}, "sites": [["Ba", "4e", 0, 0, 0.3579], ["Hf", "2a", 0, 0, 0], ["S", "4c", 0, 0.5, 0], ["S", "4e", 0, 0, 0.1626]], "relaxed_in": "r²SCAN+rVV10", "starting_structure": "a calculated one from the Materials Project"}, "values": {"formation_energy_with_its_atom_put_in_its_element_eV": 8.06, "element_as": "hcp Hf (space group P6_3/mmc)", "change_of_net_moment_muB": 0.0}, "ground_state": {"method": "r²SCAN+rVV10", "program": "dft", "energy_above_hull_meV_per_atom": 1, "magnetic_order": "none"}, "notes_on_the_results": {"notes": ["With no atom moved, it would take 10.78 eV in a run without spin, and perhaps far less with spin.", "Relaxing moves the nearest atoms: 6 S by between 1.17 Å inwards and 0.18 Å outwards. That counts only the distance from the site, and the whole move is up to 1.82 Å. The distances that shorten by 0.4 Å or more, to under 3.6 Å, are 2 S–S from 3.52 to 2.07 Å and 1 S–S from 4.92 to 3.41 Å.", "The crystal's gap in r²SCAN+rVV10 is 1.14 eV, and the vacancy leaves no level deep in it, and no free electrons or holes. Its filled levels lie up to about 0.2 eV above the valence band.", "A learned potential (PET-OMat) gave DFT its first guess. It also pushed the atoms around this vacancy to look for other minima, and the lowest that it reached in that way led DFT to the form that counts. Such a search can miss a still lower one. Six further starting structures for DFT had a new bond or two between the vacancy's anions, or one anion moved into the empty site. Those gave no clearly lower form. Also relaxed: the same site from a starting structure with an anion in the empty site, 0.18 eV higher (its largest move is S's 1.73 Å and its shortest new contact is S–S at 2.07 Å); the same site from a starting structure with bonded anions, 0.82 eV higher (its largest move is S's 1.37 Å, its shortest new contact is S–S at 2.10 Å and its highest filled level lies about 0.3 eV above the valence band); the same site from a starting structure with bonded anions, 0.83 eV higher (its largest move is S's 1.10 Å and its shortest new contact is S–S at 2.01 Å); the same site from a starting structure with bonded anions, 1.59 eV higher; the same site from the undistorted crystal, 1.84 eV higher; the same site from a starting structure with bonded anions, 2.45 eV higher."]}, "run_times": {"this_property": ["The learned potential PET-OMat, relaxations of a supercell with a vacancy (62 atoms, 1 defect position): 24 s on 16 vCPUs (Intel Xeon).", "r²SCAN+rVV10 relaxation in a fixed cell, 12 runs (4 k-points): from 20 s (62 atoms, 5 steps) to 94 s (62 atoms, spin-polarised, 8 steps) on 16 vCPUs (AMD EPYC), summing to 10 min.", "r²SCAN+rVV10 single point, 21 runs (62 atoms): from 21 s to 97 s (both of those: 4 k-points, spin-polarised) on 16 vCPUs (AMD EPYC), summing to 12 min.", "r²SCAN+rVV10 single point (62 atoms, 4 k-points): 31 s on 4 vCPUs (AMD EPYC).", "r²SCAN+rVV10 single point, 2 runs (7 atoms): 5 s (72 k-points) and 5 s (36 k-points) on 4 vCPUs.", "Together these used 6.1 vCPU-hours.", "Its runs, timed or not, include those on the perfect crystal, but not any shared ones behind its element's energy."]}}